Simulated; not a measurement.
{"formula": "AgGe2AsS6", "space_group": "C2/c", "property": "electric field gradients and quadrupole couplings", "method": {"name": "r²SCAN", "program": "dft", "known_error": "In our tests on 74 crystals, 83 quadrupole couplings of various elements lay typically 10% from the measured ones, and within 25% four times in five, though small ones can be far off."}, "notes": ["The gradients are for atoms at rest. Vzz is the tensor's principal value of largest size. A coupling is the size of eQVzz/h, for the isotope's tabulated quadrupole moment Q (Stone, IAEA, INDC(NDS)-0833, 2021). A site's number counts its element's sites in the structure's order.", "The remaining notes are on the crystal's structure and ground state.", "r²SCAN puts Cu's and Ag's filled d levels too high, so such a compound's gap is typically 0.6 to 1.1 eV too narrow, and can close."], "values": {"sites": {"Ag": {"Vzz_1e21_V_per_m2": -15.3, "asymmetry": 0.63}, "Ge": {"Vzz_1e21_V_per_m2": 5.26, "asymmetry": 0.29, "isotope": "73Ge", "quadrupole_coupling_size_MHz": 24.9, "highest_NQR_line_MHz": 4.12}, "As": {"Vzz_1e21_V_per_m2": -12.5, "asymmetry": 0.25, "Vzz_axis": "along b", "isotope": "75As", "quadrupole_coupling_size_MHz": 94.1, "highest_NQR_line_MHz": 47.6}, "S1": {"Vzz_1e21_V_per_m2": -17.7, "asymmetry": 0.77, "isotope": "33S", "quadrupole_coupling_size_MHz": 29.7, "highest_NQR_line_MHz": 16.3}, "S2": {"Vzz_1e21_V_per_m2": -18.7, "asymmetry": 0.73, "isotope": "33S", "quadrupole_coupling_size_MHz": 31.4, "highest_NQR_line_MHz": 17.0}, "S3": {"Vzz_1e21_V_per_m2": 12.0, "asymmetry": 0.32, "isotope": "33S", "quadrupole_coupling_size_MHz": 20.1, "highest_NQR_line_MHz": 10.2}}}, "structure": {"cell": {"a": 12.806, "b": 10.756, "c": 6.914, "beta": 109.82}, "sites": [["Ag", "4e", 0, 0.2194, 0.25], ["Ge", "8f", 0.2202, 0.4074, 0.1926], ["As", "4e", 0, 0.7635, 0.25], ["S", "8f", 0.098, 0.0955, 0.6267], ["S", "8f", 0.1441, 0.4513, 0.4417], ["S", "8f", 0.1514, 0.2178, 0.111]], "relaxed_in": "r²SCAN", "starting_structure": "a calculated one from the Alexandria database"}, "ground_state": {"method": "r²SCAN", "program": "dft", "energy_above_hull_meV_per_atom": 88, "magnetic_order": "none"}, "notes_on_the_results": {"notes": ["By Löwdin's projections, As's p orbital along the axis of Vzz holds 0.99 electrons, and the two across it 0.81 each on average. These counts move charge from anions to cations, so they compare only between sites with like neighbours, and to about 0.03 electron. In our tests an imbalance of under 0.2 electron followed the gradient poorly."]}, "run_times": {"this_property": ["r²SCAN single point with electric field gradients (20 atoms, 108 k-points): 12 s on 16 vCPUs (AMD EPYC).", "r²SCAN single point (20 atoms, 108 k-points): 15 s on 16 vCPUs (AMD EPYC).", "Together these used 7.2 vCPU-minutes."]}}